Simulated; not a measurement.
{"formula": "YAgSnS3", "space_group": "Pnma", "property": "point defect", "of": {"defect": "S vacancy", "site": ["S", "4c", 0.3926, 0.25, 0.05]}, "method": {"name": "DD-RSH-CAM supercell at one k-point, with the atoms held where r²SCAN left them after a search in PBEsol, and corrected for its size", "program": "VASP 6.6.1, with our DFT code for the band gap and the permittivities, and pydefect 0.10.1 for the correction", "known_error": "Seven anion vacancies' levels were 0.2 eV from measured ones on average."}, "notes": ["VASP then ran DD-RSH-CAM on three of the defect's structures and on the perfect cell, with the atoms held. Those are the states that were stable in r²SCAN or might become so, and the hybrid hasn't tested any other charge. The valence-band top is the perfect cell's highest level, moved by r²SCAN's step from its k-point to the true top, and the gap of 2.1 eV is DD-RSH-CAM's by our DFT code. These values leave out spin–orbit coupling, which hardly changes the ground state's gap. DD-RSH-CAM's share of exact exchange falls from 100% at short range to 12% at long range, which is the inverse of the crystal's electronic permittivity, and is half way between at 0.4 Å.", "The remaining notes are on the crystal's structure and ground state.", "r²SCAN puts Cu's and Ag's filled d levels too high, so such a compound's gap is typically 0.6 to 1.1 eV too narrow, and can close."], "caution": "Some of these results are doubtful; see the notes after them.", "values": {"host_band_gap_eV": 2.06, "stable_charges": [2, 0], "further_charges_may_be_stable": true, "transition_levels": [{"charges": "+2/0", "above_valence_band_eV": 1.34, "below_conduction_band_eV": 0.73}]}, "structure": {"cell": {"a": 11.89, "b": 3.917, "c": 12.426}, "sites": [["Ag", "4c", 0.1962, 0.25, 0.1043], ["Y", "4c", 0.4881, 0.25, 0.8498], ["Sn", "4c", 0.3314, 0.25, 0.4135], ["S", "4c", 0.0153, 0.25, 0.1938], ["S", "4c", 0.252, 0.25, 0.7967], ["S", "4c", 0.3926, 0.25, 0.05]], "relaxed_in": "r²SCAN", "starting_structure": "a calculated one from the Open Quantum Materials Database"}, "ground_state": {"method": "r²SCAN", "program": "our DFT code", "energy_above_hull_meV_per_atom": 49, "magnetic_order": "none"}, "notes_on_the_results": {"notes": ["Charges from +2 to 0 were calculated, in a supercell of 72 atoms whose images lie 11.8 Å apart. There, at one mean-value k-point, away from Γ, VASP relaxed eight defect structures with PBEsol, and then, with r²SCAN, the best at each charge that the defect held. A relaxation stops, often at its first step in the second functional, once it is predicted to gain under 4 meV more in the first or 8 meV in the second, and that gain is counted. One that runs out of steps may have up to 50 meV left. The size correction (after Kumagai and Oba) uses a static permittivity taken as 13 to 36 by axis. In our DFT code's perturbation theory with r²SCAN a polar vibration is too near zero in frequency to fix the permittivity, and that vibration is taken as real and very soft. Of three sites it is on the one that is lowest at a charge of +2, by 0.09 and 0.13 eV in PBEsol. Its other charges were started only there, and on another site its levels may differ.", "As the Fermi level rises through the gap, the defect's charge goes from +2 to 0. (+2/0) lies 1.34 eV above the valence-band top and 0.73 eV below the conduction-band bottom. It takes more than one electron at once (negative U), and there the charge +1 lies 0.63 eV higher by a hydrogen-like estimate. No negative state was found to be stable in the gap.", "Counting from the valence-band top, the study from r²SCAN's energies, in HSE06's gap of 1.8 eV, has (+2/0) at 1.09 eV. That puts (+2/0) 0.72 eV below HSE06's conduction-band bottom.", "At a charge of +2, one Ag atom nearby moves 1.9 Å, and then has 3 S at 2.55 to 2.79 Å, 1 Sn at 2.62 Å and 1 Ag at 2.99 Å. At a charge of 0, one Ag atom nearby moves 1.8 Å, into the empty site, and then has 3 Y at 3.10 to 3.22 Å, 1 Ag at 3.24 Å, 3 S at 3.29 to 3.75 Å and 2 Sn at 3.31 to 3.33 Å, while one other Ag atom moves 1.2 Å towards the site.", "No run was made at a negative charge, since the search stops where PBEsol shows no level of the defect's own for more electrons, so such a state isn't ruled out.", "At a charge of 0 it has in effect become Ag on S's site beside a vacancy of Ag. No barrier to that change was calculated, so a plain vacancy may persist, with other levels. Only the nearest neighbours are listed, so longer bonds may be left out."]}, "run_times": {"this_property": ["Our DFT code, r²SCAN DFPT permittivity and Born charges with their ground state (24 atoms, 40 k-points, further k-points of its own for the field's response): 4.0 min on 16 vCPUs (Intel Xeon).", "Our DFT code, RPA@r²SCAN dielectric matrix at one q-point with its ground state (24 atoms, 2 k-points, 2,414 empty bands, 100 eV screening cutoff): 3.1 min on 16 vCPUs (Intel Xeon).", "Our DFT code, DD-RSH-CAM single point (24 atoms, 32 k-points): 2.8 min on 32 vCPUs (Intel Xeon).", "Our DFT code, DD-RSH-CAM's screened stand-in single point with band energies (24 atoms, 32 k-points, bands at 2 k-points): 6.0 min on 32 vCPUs (Intel Xeon).", "Our DFT code, r²SCAN single point (24 atoms, 20 k-points): 13 s on 4 vCPUs (AMD EPYC).", "Our DFT code, HSE06 single point with band energies (24 atoms, 32 k-points, bands at 2 k-points): 3.8 min on 32 vCPUs (AMD EPYC).", "Our DFT code, r²SCAN single point with band energies (24 atoms, 32 k-points, bands at 4 k-points): 23 s on 4 vCPUs (AMD EPYC).", "Our DFT code, r²SCAN DFPT Γ-point phonons, permittivity and Born charges with their ground state (24 atoms, 40 k-points, further k-points of its own for the field's response): 3.5 min on 16 vCPUs (AMD EPYC).", "Our DFT code, r²SCAN DFPT Γ-point phonons with their ground state (24 atoms, 162 k-points): 3.9 min on 16 vCPUs (AMD EPYC).", "pydefect, finite-size charge corrections, 10 runs: 2 to 4 s each on 4 vCPUs, summing to 26 s.", "Its runs, timed or not, include those on the perfect crystal, and the semilocal search for the defect's structures."]}}